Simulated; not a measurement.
{"formula": "CsFe2S3", "space_group": "Cmcm", "property": "band gap and magnetic moments under pressure", "method": {"name": "r²SCAN+rVV10, from cells of slightly less and more volume with the shape and atoms relaxed, at 0 K", "program": "dft", "known_error": "In our tests of r²SCAN on nine mostly stiff crystals without moments, the gap's dE/d ln V was on average 1.0 eV from the measured one and its dE/dP 7 meV per GPa, though a soft crystal's error per GPa can be many times that, and those tests say nothing of a magnet's slopes."}, "notes": ["The remaining notes are on the crystal's structure and ground state.", "Without a U, the gap in r²SCAN+rVV10 of a compound with moments on an open d shell can be several times too narrow.", "r²SCAN+rVV10 can choose the wrong magnetic order, or give one to a crystal that really has none."], "caution": "Some of these results are doubtful; see the notes after them.", "structure": {"cell": {"a": 9.443, "b": 11.457, "c": 5.501}, "sites": [["Cs", "4c", 0, 0.1656, 0.25], ["Fe", "8e", 0.3594, 0, 0], ["S", "4c", 0, 0.614, 0.25], ["S", "8g", 0.2325, 0.8918, 0.25]], "relaxed_in": "r²SCAN+rVV10", "starting_structure": "a measured one from the Crystallography Open Database"}, "values": {"gap_slope_with_pressure_meV_per_GPa": -33.0, "gap_slope_with_log_volume_eV": 0.62, "least_direct_gap_slope_with_log_volume_eV": 0.37, "log_moment_slope_with_log_volume": 0.19, "hydrostatic_bulk_modulus_GPa": 18.7}, "ground_state": {"method": "r²SCAN+rVV10", "program": "dft", "energy_above_hull_meV_per_atom": 0, "band_gap_eV": 1.37, "magnetic_order": "antiferromagnetic"}, "notes_on_the_results": {"notes": ["With 2% less and more volume (steps of 0.02 in ln V), and the shape and atoms relaxed, in the same magnetic order, the pressure changes by +0.40 and −0.35 GPa, which is a bulk modulus of 18.7 GPa. Each 1% of volume changes a by 0.16%, b by 0.70% and c by 0.13%.", "The r²SCAN+rVV10 gap changes by −13 meV when squeezed and by +12 meV when stretched, so dE/d ln V is 0.62 eV and dE/dP is −33.0 meV per GPa.", "The least direct gap changes by −7 meV when squeezed and by +7 meV when stretched, so its dE/d ln V is 0.37 eV and its dE/dP is −19.5 meV per GPa.", "The integral of the spin density's size, which is 1.17 μB per atom, changes by −0.39% when squeezed and by +0.37% when stretched, so d ln m/d ln V is 0.19.", "A slope of under 1 eV in the volume is within the method's error, so even its sign is unsure."]}, "run_times": {"this_property": ["r²SCAN+rVV10 relaxation in a fixed cell, 9 runs (24 atoms, 64 k-points, spin-polarised): from 27 s (2 steps) to 71 s (5 steps) on 16 vCPUs (AMD EPYC), summing to 6.6 min.", "r²SCAN+rVV10 single point with band energies, 3 runs (24 atoms, 64 k-points, bands at 36 k-points, spin-polarised): 35 to 42 s each on 16 vCPUs (AMD EPYC), summing to 1.9 min.", "Together these used 2.3 vCPU-hours."]}}